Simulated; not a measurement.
{"formula": "Sr2CuRhO6", "space_group": "I4/m", "property": "lattice thermal conductivity", "of": {"temperature_K": 300}, "method": {"name": "the phonons' Boltzmann equation with three-phonon, four-phonon and isotope scattering but none by electrons or spins, and wave-like tunnelling between branches, on forces from r²SCAN", "program": "The DFT code, phono3py 4.13 and FourPhonon 1.3, with our own scripts for the force constants", "known_error": "In our test on six metals, against the lattice's part in published calculations that have the electrons' scattering, three came within 15% and three were about 2 to 4 times too high, and four carbides and nitrides that we checked for their high values were 4 to 9 times too high."}, "notes": ["The crystal is taken as perfectly ordered, and any mixing of its elements on one kind of site, as in a solid solution, would usually lower the conductivity, and greatly if their masses differ widely.", "The conductivity is a mean over directions, for the perfect lattice as it is at 0 K, whether or not that survives to this temperature.", "The force constants were fitted to the forces in 128 randomly displaced supercells, without the long-range forces of Born charges, which need a gap.", "The forces are those of the ferromagnetic state that was calculated, at 0 K. Heat that the spins carry is left out, and so is their scattering of phonons. That scattering would lower the lattice's part, above all where the spins are disordered.", "In r²SCAN the crystal has no gap, or one of under 0.1 eV. Heat that electrons carry, which is most of a good metal's, is left out, and so is their scattering of phonons. In our test, InAs, InSb and black phosphorus, whose calculated gaps are under 0.1 eV, came within 13% of their measured conductivities. Cu, TiC and θ-TaN came within 15% of the lattice's part in published calculations that have that scattering, but W was 4 times as high. Al was about 2 to 3.5 times as high as published even without it. TiN, HfN, TaC and NbC, which were checked for their high values, were 4 to 9 times as high as published lattice parts.", "The strongest bonds set the cubic forces' share, which says little of a loosely held atom.", "The carriers' medians are weighted by the heat that each mode carries, and that of the free path needn't be the product of the other two. These medians follow whichever modes still carry the heat, so more scattering can raise them.", "Branches are counted from the lowest at each wavevector.", "The phonons' mesh has 810 wavevectors, and a listed mode's share of the heat is that of all its equivalent wavevectors together. The modes nearest Γ also stand for the longer waves that the mesh misses, so their shares, and those of the lowest frequencies, depend on the mesh.", "Tunnelling between branches is in the conductivity, and is left out of the shares of the heat and of the medians.", "An element's sites are numbered in the order in which the structure lists them.", "The heat capacity and the diffusivity too are the vibrations' alone.", "The supercells' electrons are smeared by 0.2 eV, which weakens any anomaly that comes from the Fermi surface.", "Wavevectors q are in the reciprocal axes of the conventional cell.", "The remaining notes are on the crystal's structure and ground state.", "Without a U, r²SCAN can turn an insulating oxide or halide with moments into a metal.", "r²SCAN can give a metal moments that are too large, or that the real one lacks, and can choose the wrong order."], "caution": "Some of these results are doubtful; see the notes after them.", "values": {"conductivity_W_per_m_K": 2.3, "conductivity_by_axis_W_per_m_K": {"a": 2.4, "b": 2.4, "c": 2.2}, "isotopically_pure_conductivity_W_per_m_K": 2.3, "conductivity_in_100_nm_grains_W_per_m_K": 2.0, "conductivity_by_axis_within_one_100_nm_grain_W_per_m_K": {"a": 2.0, "b": 2.0, "c": 2.1}, "frequency_below_which_heat_is_carried_in_100_nm_grains_cm-1": {"50%": 82, "90%": 359}, "percent_of_heat_by_the_lowest_three_branches_in_100_nm_grains": 59, "lattice_thermal_diffusivity_mm2_per_s": 0.8, "isochoric_heat_capacity_MJ_per_m3_K": 2.89, "heat_carriers": {"median_free_path_nm": 6.3, "median_speed_km_per_s": 2.5, "median_lifetime_ps": 2.5, "percent_of_heat_capacity_that_carries_half_the_heat": 1.5}, "frequency_below_which_heat_is_carried_cm-1": {"50%": 71, "90%": 332}, "percent_of_heat_by_frequency_cm-1": {"0 to 50": 31, "50 to 100": 33, "100 to 150": 9, "150 to 200": 10, "200 to 250": 4, "250 to 300": 1, "300 to 350": 1, "350 to 400": 2, "400 to 450": 1, "450 to 500": 1, "over 500": 4}, "percent_of_heat_by_branch": {"1": 15, "2": 30, "3": 20, "4": 2, "5": 1, "6": 3, "7 to 30": 29}, "modes_that_carry_the_most_heat": [{"branch": 3, "at": "q = (1/9, 0, 0)", "equivalent_wavevectors": 4, "frequency_cm-1": 43, "speed_km_per_s": 6.2, "lifetime_ps": 12, "percent_of_heat": 6.7}, {"branch": 2, "at": "q = (1/9, 0, 0)", "equivalent_wavevectors": 4, "frequency_cm-1": 22, "speed_km_per_s": 3.2, "lifetime_ps": 38, "percent_of_heat": 6.1}, {"branch": 3, "at": "q = (1/9, 1/9, 0)", "equivalent_wavevectors": 4, "frequency_cm-1": 58, "speed_km_per_s": 5.7, "lifetime_ps": 6.6, "percent_of_heat": 3.0}, {"branch": 2, "at": "q = (1/9, 0, 1/5)", "equivalent_wavevectors": 8, "frequency_cm-1": 32, "speed_km_per_s": 2.9, "lifetime_ps": 10, "percent_of_heat": 2.7}, {"branch": 3, "at": "q = (1/9, 0, 1/5)", "equivalent_wavevectors": 8, "frequency_cm-1": 59, "speed_km_per_s": 5.1, "lifetime_ps": 2.9, "percent_of_heat": 2.3}, {"branch": 1, "at": "q = (1/9, 0, 0)", "equivalent_wavevectors": 4, "frequency_cm-1": 21, "speed_km_per_s": 3.0, "lifetime_ps": 15, "percent_of_heat": 2.1}, {"branch": 2, "at": "q = (1/9, 1/9, 0)", "equivalent_wavevectors": 4, "frequency_cm-1": 34, "speed_km_per_s": 3.4, "lifetime_ps": 12, "percent_of_heat": 1.8}, {"branch": 2, "at": "q = (1/9, 1/9, 1/5)", "equivalent_wavevectors": 8, "frequency_cm-1": 41, "speed_km_per_s": 3.2, "lifetime_ps": 6.8, "percent_of_heat": 1.8}], "heat_capacity_weighted_anharmonic_linewidth_percent_of_frequency": 5.0, "cubic_forces_at_classical_thermal_displacements_percent_of_harmonic": 19, "four_phonon_percent_of_heat_carrying_phonons_scattering": 12, "tunnelling_percent_of_conductivity": 19}, "structure": {"cell": {"a": 5.436, "c": 8.094}, "sites": [["Sr", "4d", 0, 0.5, 0.25], ["Cu", "2a", 0, 0, 0], ["Rh", "2b", 0, 0, 0.5], ["O", "4e", 0, 0, 0.2597], ["O", "8h", 0.2037, 0.2999, 0]], "relaxed_in": "r²SCAN", "starting_structure": "a calculated one from the Open Quantum Materials Database"}, "ground_state": {"method": "r²SCAN", "program": "dft", "energy_above_hull_meV_per_atom": 25, "magnetic_order": "ferromagnetic"}, "notes_on_the_results": {"notes": ["The conductivity would be 12% higher without four-phonon scattering, and unchanged in the relaxation-time approximation.", "Our own correction for the longest sound waves, which phono3py's mesh samples poorly, gives 10% of the conductivity.", "The grains' walls are taken to scatter every phonon. The conductivity in grains includes 0.44 W/(m K) of tunnelling, which was calculated again with the walls' scattering added to the modes' widths. The values by axis within one grain include tunnelling.", "Tunnelling isn't calculated again for the mean values without four-phonon scattering and with one isotope of each element, but is held at 0.43 W/(m K).", "By the fitted force constants, the lowest optical mode at Γ is 93 cm⁻¹, with 90% of its kinetic energy on O (51% on O1 and 39% on O2); and the lowest mode of the waves that double the cell, at q = (1/2, 1/2, 0), is 59 cm⁻¹, with 56% of its kinetic energy on O (29% on O2 and 27% on O1) and 44% on Sr. A mode can be low because its atoms are heavy, so these shares needn't show which atom is held most loosely.", "At 300 K its phonons are strongly damped. Heat then also shifts their frequencies, which is left out, and can change the value by a third or more.", "A separate calculation of its harmonic spectrum, by frozen waves, found no imaginary mode at its own wavevectors.", "The remaining notes are on the crystal's structure and ground state.", "The crystal's relaxation began in space group P-1 with 10 atoms in the primitive cell, and ended within 0.03 Å of the higher symmetry of space group I4/m.", "The Cu and Rh ions lie on a symmetry axis and, by a rough count from the net moment, may have their d level partly filled. Uniform strains that split it led to no clearly lower state, but no run started from a Jahn–Teller distortion that alternates from ion to ion. So r²SCAN could have missed a gap that needs such a distortion, or an order of the orbitals or charges.", "The ground state leaves out spin–orbit coupling, which is strong on Rh, and can change or remove the moments, and with them the order and any gap."]}, "run_times": {"this_property": ["Drawing of randomly displaced supercells: 2 s on 4 vCPUs (AMD EPYC).", "r²SCAN single point, 132 runs (spin-polarised): from 24 s (30 atoms, 60 k-points) to 3.4 min (50 atoms, 72 k-points) on 16 vCPUs, summing to 2.5 h.", "phono3py and FourPhonon, phonon Boltzmann transport with three-phonon scattering and randomly sampled four-phonon processes, after a fit of force constants to given forces (10 atoms, 810 three-phonon q-points): 2.5 min on 16 vCPUs (Intel Xeon).", "Together these used 41 vCPU-hours."]}}